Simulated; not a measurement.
{"material": "amorphous Al₆₁Si₂₁La₁₈ oxynitride with 40% N", "family": "amorphous high-κ oxides", "design": {"base": "Al", "second": "Si", "second_percent": 21, "third": "La", "third_percent": 18, "fourth": null, "fourth_percent": 0, "nitrogen": 40}, "nominal_atomic_percent": {"Al": 26.1, "La": 7.7, "N": 22.89, "O": 34.33, "Si": 8.98}, "method": "One cell of this glass, which learned potentials quenched from the melt and DFT then relaxed. One cell's values scatter about the glass's. Springs kept the hot anions from pairing. So fast a quench leaves more disorder than a real glass has, and the composition may really crystallise or unmix. VASP then calculated the cells in r²SCAN+rVV10 at one k-point, without spin. A cell counts as relaxed if no force is over 0.15 eV/Å. A learned potential proposes how the ions follow a strain or a field, and directions in which it slides are pinned. That can leave one cell's modulus a fifth too high. The moduli are Voigt's averages, an upper bound. Neighbours are counted within 1.32 times the cation's usual distance to its three nearest anions, and their means are over the cations. The mean bond length averages each kind of bond's median. The formation energy is from the elements' crystals and molecules, whose runs had their own cutoff and k-meshes, with no correction. The electrons' responses are plain r²SCAN's. The spectrum is of independent electrons on a finer mesh, with the empty bands raised by HSE06's shift. Tauc's line is fitted where α is 30,000 to 200,000 per cm, and no gap is given where it ends well below the cells' lowest transitions. The index is at 633 nm, from ε∞ in a finite field, with that spectrum's dispersion.", "check_against_measurements": {"summary": "Against measurements on dense films and bulk glasses of oxides and oxynitrides, this method's mean error, and its root-mean-square error in a change, were: density 1% low and 5% (45 cases); Young's modulus 18% low and 21% (29 cases); index 1% high and 3% (34 cases); dielectric constant κ 3% low and 37% (76 cases); Tauc gap 13% low and 23% (31 cases, and 1 with no value). Over amorphous materials of all sorts, they were 1% high and 2% for 50 bond lengths, and 1% high and 13% for 53 coordination numbers. No formation energy or thermal conductivity was compared.", "properties": {"density": {"bar": "met", "least_change_taken_as_resolved": "12%"}, "Young's modulus": {"bar": "missed, with an error in a change of 21% (23% among films), against a bar of 11% and 64% for predicting no change", "least_change_taken_as_resolved": "26%"}, "refractive index": {"bar": "missed, with an error in a change of 4.1% among films, against a bar of 3.5% and 19% for predicting no change", "least_change_taken_as_resolved": "7%"}, "dielectric constant κ": {"bar": "missed, with an error in a change of 37% (45% among films), against a bar of 15% and 90% for predicting no change", "least_change_taken_as_resolved": "57%"}, "Tauc gap": {"bar": "missed, with an error in a change of 23%, against a bar of 9% and 39% for predicting no change", "least_change_taken_as_resolved": "26%"}, "mean bond length": {"bar": "missed, with an error in a change of 2.7% among films, against a bar of 2% and 22% for predicting no change", "least_change_taken_as_resolved": "4%"}, "mean coordination number": {"bar": "missed, with an error in a change of 13% (15% among films), against a bar of 10% and 69% for predicting no change", "least_change_taken_as_resolved": "17%"}}}, "atoms_in_the_cell": {"Al": 27, "La": 8, "N": 23, "O": 36, "Si": 9}, "density_g_per_cm3": 3.893, "youngs_modulus_gpa": 147.087, "mean_coordination": 4.682, "mean_bond_length_angstrom": 2.013, "formation_energy_ev_per_atom": -2.501, "bulk_modulus_gpa": 111.696, "shear_modulus_gpa": 57.432, "failures": [], "structure_from_the_learned_potential": {"cubic_cell_side_angstrom": 10.855, "positions_angstrom": {"Al": [[5.765, 7.893, 10.851], [5.987, 4.642, 5.463], [1.493, 2.333, 1.239], [5.84, 9.654, 2.848], [5.116, 7.597, 6.804], [8.244, 1.385, 9.16], [3.195, 5.473, 4.017], [0.632, 3.985, 4.696], [7.589, 1.223, 1.891], [9.617, 10.327, 7.249], [7.01, 9.52, 5.823], [0.608, 7.601, 8.124], [2.026, 7.603, 2.635], [10.094, 2.545, 2.394], [1.459, 0.248, 6.374], [7.577, 2.813, 3.897], [6.497, 3.721, 8.34], [8.828, 4.804, 6.085], [3.56, 0.749, 2.624], [3.988, 9.344, 0.914], [3.574, 2.763, 5.203], [4.183, 10.585, 5.422], [9.902, 7.531, 1.644], [9.155, 0.927, 5.048], [0.73, 5.008, 2.28], [2.455, 8.218, 5.73], [2.963, 4.961, 0.839]], "La": [[6.22, 6.666, 3.251], [10.381, 7.718, 5.043], [0.733, 10.282, 0.508], [8.332, 7.328, 8.503], [5.058, 2.141, 10.605], [10.248, 4.424, 10.279], [5.708, 10.29, 8.68], [2.052, 4.987, 7.51]], "N": [[7.841, 0.822, 0.056], [6.581, 8.578, 7.292], [1.389, 2.638, 8.032], [10.567, 5.449, 3.949], [2.395, 5.81, 2.368], [5.262, 2.982, 5.975], [9.464, 9.087, 0.701], [3.32, 6.064, 10.288], [0.817, 3.207, 2.98], [10.36, 3.722, 6.228], [6.115, 6.375, 9.838], [4.282, 8.797, 10.052], [3.977, 6.875, 8.058], [6.374, 2.433, 2.551], [10.52, 0.925, 6.401], [7.84, 4.585, 4.426], [1.35, 7.079, 6.554], [2.433, 4.251, 5.25], [5.306, 8.314, 1.73], [8.888, 1.547, 3.325], [4.066, 3.533, 1.202], [4.901, 4.685, 3.774], [6.674, 1.895, 8.188]], "O": [[0.317, 8.119, 2.805], [9.113, 4.053, 2.049], [7.129, 3.846, 10.028], [4.411, 10.442, 3.69], [7.284, 10.299, 2.037], [5.501, 6.323, 5.69], [1.44, 4.022, 0.538], [10.78, 6.078, 8.738], [6.515, 8.928, 4.293], [10.2, 8.758, 7.679], [3.903, 1.258, 8.719], [10.617, 1.824, 0.878], [9.557, 2.443, 8.596], [10.753, 6.088, 1.094], [5.816, 0.2, 6.13], [2.992, 1.039, 5.719], [1.683, 0.006, 8.119], [8.637, 6.753, 2.753], [3.908, 2.238, 3.512], [7.037, 9.055, 10.381], [8.957, 6.53, 6.374], [4.819, 4.237, 8.709], [1.474, 9.651, 5.411], [8.531, 5.992, 10.52], [2.05, 1.412, 10.466], [1.683, 8.232, 9.373], [1.934, 0.777, 2.093], [7.682, 1.893, 5.55], [4.484, 0.186, 1.195], [2.93, 7.366, 4.234], [6.537, 5.319, 1.426], [8.411, 10.668, 8.405], [7.278, 4.578, 7.045], [8.687, 10.11, 5.644], [2.44, 8.9, 1.513], [4.007, 9.003, 6.223]], "Si": [[3.179, 7.628, 9.474], [4.642, 5.775, 9.227], [4.916, 3.369, 2.671], [6.319, 1.805, 6.514], [2.261, 1.378, 8.833], [9.038, 5.203, 3.249], [10.679, 2.469, 7.346], [7.089, 5.32, 10.804], [8.044, 9.96, 0.497]]}}, "structure_relaxed_by_dft": {"cubic_cell_side_angstrom": 10.845, "positions_angstrom": {"Al": [[5.762, 7.874, 10.842], [5.977, 4.631, 5.456], [1.49, 2.336, 1.243], [5.828, 9.647, 2.852], [5.109, 7.597, 6.796], [8.233, 1.393, 9.157], [3.191, 5.465, 4.015], [0.629, 3.971, 4.681], [7.569, 1.226, 1.88], [9.622, 10.316, 7.239], [7.014, 9.517, 5.822], [0.599, 7.588, 8.114], [2.033, 7.597, 2.627], [10.077, 2.54, 2.378], [1.454, 0.245, 6.373], [7.565, 2.801, 3.897], [6.501, 3.714, 8.35], [8.817, 4.794, 6.076], [3.546, 0.741, 2.634], [3.987, 9.332, 0.913], [3.569, 2.749, 5.199], [4.187, 10.574, 5.433], [9.896, 7.534, 1.645], [9.155, 0.925, 5.036], [0.727, 5.009, 2.269], [2.454, 8.215, 5.714], [2.959, 4.956, 0.839]], "La": [[6.214, 6.666, 3.257], [10.367, 7.729, 5.037], [0.725, 10.276, 0.504], [8.317, 7.299, 8.481], [5.014, 2.126, 10.585], [10.242, 4.408, 10.268], [5.73, 10.279, 8.683], [2.042, 4.984, 7.483]], "N": [[7.809, 0.81, 0.045], [6.572, 8.578, 7.297], [1.373, 2.655, 8.044], [10.563, 5.439, 3.941], [2.398, 5.804, 2.364], [5.266, 2.967, 5.95], [9.468, 9.105, 0.726], [3.314, 6.054, 10.272], [0.813, 3.203, 2.96], [10.345, 3.72, 6.216], [6.113, 6.357, 9.819], [4.286, 8.79, 10.04], [3.973, 6.868, 8.049], [6.364, 2.432, 2.55], [10.516, 0.935, 6.393], [7.833, 4.576, 4.418], [1.351, 7.071, 6.544], [2.428, 4.233, 5.235], [5.3, 8.303, 1.728], [8.874, 1.538, 3.312], [4.067, 3.53, 1.195], [4.897, 4.685, 3.771], [6.668, 1.887, 8.184]], "O": [[0.327, 8.111, 2.804], [9.116, 4.055, 2.042], [7.141, 3.828, 10.034], [4.405, 10.435, 3.699], [7.267, 10.292, 2.034], [5.498, 6.309, 5.703], [1.439, 4.026, 0.535], [10.755, 6.066, 8.723], [6.502, 8.924, 4.3], [10.184, 8.739, 7.667], [3.885, 1.261, 8.689], [10.599, 1.835, 0.854], [9.544, 2.454, 8.596], [10.744, 6.092, 1.09], [5.823, 0.196, 6.128], [2.991, 1.032, 5.73], [1.64, 0.017, 8.133], [8.633, 6.759, 2.763], [3.897, 2.24, 3.501], [7.051, 9.016, 10.38], [8.941, 6.523, 6.343], [4.819, 4.222, 8.713], [1.46, 9.639, 5.405], [8.533, 5.986, 10.502], [2.075, 1.433, 10.469], [1.676, 8.217, 9.36], [1.922, 0.778, 2.097], [7.688, 1.886, 5.55], [4.477, 0.182, 1.206], [2.94, 7.364, 4.226], [6.546, 5.331, 1.427], [8.426, 10.668, 8.403], [7.285, 4.571, 7.057], [8.692, 10.096, 5.636], [2.434, 8.885, 1.494], [3.999, 8.995, 6.226]], "Si": [[3.178, 7.622, 9.466], [4.633, 5.765, 9.212], [4.913, 3.37, 2.669], [6.32, 1.799, 6.511], [2.245, 1.391, 8.83], [9.032, 5.201, 3.25], [10.662, 2.473, 7.339], [7.087, 5.312, 10.789], [8.034, 9.951, 0.501]]}}, "run_times": ["melt and quench on the learned potential PET-MAD-S 1.6 (with VASP's single points, to correct its pressure), 6 runs (96 to 103 atoms): 6,223 to 7,053 s each on 4 vCPUs (AMD EPYC).", "r²SCAN+rVV10 relaxation in VASP, 6 runs (96 to 103 atoms): 309 to 1,131 s each on 16 vCPUs (AMD EPYC, Intel Xeon).", "r²SCAN response to a field in VASP, 4 runs (96 to 98 atoms): 1,545 to 2,170 s each on 16 vCPUs (AMD EPYC).", "r²SCAN+rVV10 force constants in VASP, 4 runs (96 to 98 atoms): 661 to 700 s each on 16 vCPUs (AMD EPYC, Intel Xeon).", "r²SCAN+rVV10 elastic constants in VASP, 6 runs (96 to 103 atoms): 813 to 1,314 s each on 16 vCPUs (AMD EPYC).", "HSE06 levels in VASP, 4 runs (96 to 98 atoms): 114 to 199 s each on 16 vCPUs (AMD EPYC, Intel Xeon).", "r²SCAN optical spectrum in VASP, 4 runs (96 to 98 atoms): 555 to 683 s each on 16 vCPUs (AMD EPYC)."]}